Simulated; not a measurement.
{"formula": "C10H4I2O3", "space_group": "P-1", "property": "band gap", "method": {"name": "HSE06, without phonons or spin–orbit coupling, but for the values that name the coupling", "program": "dft", "known_error": ""}, "notes": ["HSE06's band edges were sought on its k-mesh, at points where the ground state's bands lie at or near their edges, and where its own levels pointed to a narrower gap. So a place that symmetry doesn't fix is usually taken from those bands, and is only rough.", "The change that spin–orbit coupling makes to the gap is from HSE06 made self-consistent with it.", "Coordinates of k are in the reciprocal axes of the conventional cell."], "values": {"band_gap_eV": 3.03, "gap_type": "indirect", "valence_top_at": "near k = (−0.06, 0.4, 0.19)", "conduction_bottom_at": "zone-boundary point k = (0.5, 0.5, 0)", "least_direct_gap_eV": 3.11, "least_direct_gap_at": "zone-boundary point k = (0, 0.5, 0.5)", "band_gap_with_spin_orbit_eV": 2.95, "least_direct_gap_with_spin_orbit_eV": 3.03}, "structure": {"cell": {"a": 7.116, "b": 8.68, "c": 9.678, "alpha": 64.24, "beta": 76.49, "gamma": 69.02}, "sites": [["C", "2i", 0.0087, 0.2919, 0.3738], ["C", "2i", 0.0175, 0.5374, 0.7315], ["C", "2i", 0.1032, 0.4966, 0.1192], ["C", "2i", 0.1575, 0.3882, 0.6941], ["C", "2i", 0.2169, 0.622, 0.4376], ["C", "2i", 0.258, 0.4416, 0.5361], ["C", "2i", 0.3091, 0.6748, 0.2869], ["C", "2i", 0.3923, 0.3121, 0.4826], ["C", "2i", 0.4417, 0.5449, 0.2344], ["C", "2i", 0.4806, 0.3643, 0.3328], ["H", "2i", 0.1116, 0.1765, 0.3512], ["H", "2i", 0.0855, 0.6396, 0.0477], ["H", "2i", 0.4218, 0.1732, 0.5612], ["H", "2i", 0.4839, 0.4158, 0.8818], ["O", "2i", 0.0852, 0.7535, 0.4847], ["O", "2i", 0.1894, 0.2309, 0.784], ["O", "2i", 0.2151, 0.3799, 0.0745], ["I", "2i", 0.2537, 0.9435, 0.1416], ["I", "2i", 0.3311, 0.8324, 0.7495]], "relaxed_in": "r²SCAN+rVV10", "starting_structure": "a measured one from the Crystallography Open Database"}, "ground_state": {"method": "r²SCAN+rVV10", "program": "dft", "energy_above_hull_meV_per_atom": 328, "band_gap_eV": 2.27, "band_gap_with_spin_orbit_eV": 2.19, "magnetic_order": "none"}, "run_times": {"this_property": ["HSE06 single point with band energies (38 atoms, 24 k-points, bands at 7 k-points): 39 s on 32 vCPUs (Intel Xeon).", "HSE06 single point with band energies (38 atoms, 8 k-points, bands at 3 k-points): 30 s on 16 vCPUs (Intel Xeon).", "HSE06+SOC single point with band energies (38 atoms, 8 k-points, bands at 3 k-points): 2.8 min on 32 vCPUs (Intel Xeon).", "Together these used 2.0 vCPU-hours."]}}